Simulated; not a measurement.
{"formula": "Ti2Rh5Ge", "space_group": "Pbam", "property": "plasma frequency and Fermi velocity", "method": {"name": "r²SCAN", "program": "The DFT code and BoltzTraP2 26.3.1", "known_error": "In our tests on 28 metals, its plasma frequencies missed the measured ones by 13% in the median and were mostly too high, most of all in the magnets Fe and FeSn, at 1.7 and 2.6 times the measured."}, "notes": ["BoltzTraP2 interpolated the bands from 1080 irreducible k-points. The sums over the Fermi surface are at 300 K, without spin–orbit coupling. The plasma frequency is Drude's, unscreened. All electrons are taken to have one mean free path λ, which isn't calculated. Correlations that make electrons heavier are left out."], "values": {"plasma_frequency_eV": 2.63, "rms_fermi_velocity_1e5_m_per_s": 2.91, "resistivity_times_mean_free_path_1e-16_ohm_m2": 22.0, "lowest_plasma_frequency_eV": 1.97, "highest_plasma_frequency_eV": 3.17, "resistivity_times_mean_free_path_along_best_axis_1e-16_ohm_m2": 15.5, "resistivity_times_mean_free_path_along_worst_axis_1e-16_ohm_m2": 40.3}, "structure": {"cell": {"a": 5.376, "b": 10.552, "c": 3.938}, "sites": [["Ti", "4g", 0.1787, 0.1408, 0], ["Rh", "2b", 0, 0, 0.5], ["Rh", "4g", 0.193, 0.3906, 0], ["Rh", "4h", 0.0685, 0.7439, 0.5], ["Ge", "2d", 0, 0.5, 0.5]], "relaxed_in": "r²SCAN", "starting_structure": "a calculated one from the Alexandria database"}, "ground_state": {"method": "r²SCAN", "program": "dft", "energy_above_hull_meV_per_atom": 0, "magnetic_order": "none"}, "notes_on_the_results": {"notes": ["The plasma frequency is 3.17 eV along a, 2.61 along c and 1.97 along b, with a root mean square of 2.63. On their own k-mesh, these sums have 0.44 states per eV and atom at the Fermi level.", "The resistivity times λ is 15.5 × 10⁻¹⁶ Ω m² along a, 21.3 along c and 40.3 along b, with a harmonic mean of 22.0."]}, "run_times": {"this_property": ["r²SCAN single point with band energies, 8 runs (16 atoms, 192 k-points): from 14 s (bands at 70 k-points) to 36 s (bands at 320 k-points) on 16 vCPUs (AMD EPYC), summing to 3.6 min.", "BoltzTraP2, band interpolation and Boltzmann transport, 4 runs (16 atoms, 8 bands): from 3 s (70 irreducible k-points) to 7 s (1,080 irreducible k-points) on 4 vCPUs (AMD EPYC), summing to 17 s.", "Together these used 59 vCPU-minutes."]}}